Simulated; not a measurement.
{"formula": "Ca2PtIn", "space_group": "Amm2", "property": "optical response and colour of a metal", "method": {"name": "r²SCAN", "program": "dft", "known_error": "In our tests on 21 metals, its reflectance near 633 nm missed the measured one by 4 percentage points in the median, but by 19 to 28 in copper, TiN and AuAl₂, and in an earlier test by 38 in VN."}, "notes": ["The spectrum is that of independent particles, without local fields or spin–orbit coupling. The free electrons' damping isn't calculated, but taken as 0.1 eV. The transitions between bands are smeared by 0.1 eV, and their lifetimes, which would smooth peaks and dips, are left out.", "A reflectance is a flat surface's at normal incidence, and the colour is that of its mirror reflection in daylight. They and ε are means over polarisations. The film is free-standing and has that mean ε, and the sunlight is AM1.5G. The sphere is far smaller than the wavelength, and a value for a range is a mean over photon energy. The dip is the lowest clear local minimum from 390 to 750 nm, and its place is only rough.", "The lowest plasmon is taken as the first energy at which ε₁ rises through zero with an ε₂ under 2, or under 5 if that zero is sharp. The strongest peak of energy loss can lie far higher. Over 8 eV ε₁ often grazes zero, so the plasmon can be many eV wide, and another zero could have counted. Its energy hasn't been tested against measurement."], "structure": {"cell": {"a": 4.46, "b": 4.295, "c": 11.178}, "sites": [["Ca", "2a", 0, 0, 0], ["Ca", "2b", 0.5, 0, 0.2922], ["Pt", "2a", 0, 0, 0.7211], ["In", "2b", 0.5, 0, 0.5848]], "relaxed_in": "r²SCAN", "starting_structure": "a calculated one from the Alexandria database"}, "values": {"unscreened_plasma_energy_of_free_electrons_eV": 4.23, "least_unscreened_plasma_energy_over_polarisations_eV": 3.01, "polarisation_of_plasmon_and_onset": "along a", "lowest_plasmon_eV": 10.25, "interband_onset_eV": null, "reflectance_percent": {"450 nm": 50, "550 nm": 49, "633 nm": 49, "650 nm": 54}, "permittivity_at_633_nm": {"ε1": -3.7, "ε2": 7.0}, "dip_in_reflectance": {"wavelength_nm": 610, "reflectance_percent": 44}, "interband_ε2": {"0.5 eV": 58, "0.75 eV": 40, "1 eV": 31, "1.25 eV": 20, "1.5 eV": 14, "2 eV": 7.1, "3 eV": 6.4, "5 eV": 3.6}, "plasmonic_quality_−ε1/ε2_at_633_nm": 0.53, "colour_CIELAB": {"L*": 75, "a*": -1, "b*": -2, "C*": 3}, "sunlight_absorbed_by_an_opaque_piece_percent": 39, "daylight_through_a_10_nm_film_percent": 42, "width_of_hyperbolic_range_eV": 0.0, "absorption_of_a_small_sphere_in_water_um2_per_um3": {"400 to 700 nm": 29, "700 to 1350 nm": 7.5}, "mean_interband_ε2_from_800_to_2500_nm": 31}, "ground_state": {"method": "r²SCAN", "program": "dft", "energy_above_hull_meV_per_atom": 104, "magnetic_order": "none"}, "notes_on_the_results": {"notes": ["The free electrons' plasma energy is 4.23 eV (5.2 along a, 4.2 along b and 3.0 along c). The plasmon is given for light polarised along a, where the crystal conducts best. With the transitions between bands, the lowest plasmon lies at 10.25 eV, where that polarisation's ε₁ rises through zero and ε₂, with the free electrons' part, is 0.97.", "Up to 8 eV, the mean ε₂ of the transitions between bands has local peaks of 60 at 0.5 eV and 9.7 at 2.4 eV. For light polarised along a, the ε₂ of the transitions between bands is already over 1 at 0.3 eV, the lowest energy that is looked at, so no onset is given. A clear window, in which it stays under 1 just above the plasmon, is looked for only where the plasmon lies under 5 eV.", "At 633 nm, by axis, ε is −9.0 + 8.3i along a, 0.81 + 6.1i along b and −2.9 + 6.5i along c. Depending on the polarisation, it reflects 68% along a, 31% along b and 47% along c, a contrast of 36 points by the unrounded values.", "Between 0.5 and 5 eV, a small sphere of it in water absorbs with its most prominent peak at 1.96 eV, where its cross-section for each volume is 24 μm² per μm³ and ε is −2.8 + 6.5i for the polarisation that absorbs most. By 5 eV that cross-section has risen further, to 98. The sphere's plasmon needs ε₁ near −3.5 and a small ε₂.", "From 5.71 eV to 6.86 eV, ε₁ is negative for one polarisation and positive for another, and that is the widest of several such stretches. But to count as hyperbolic it has to be larger in size than ε₂ in both, and no such range is 0.05 eV wide. Within that stretch it comes nearest at 6.04 eV, where ε is −0.63 + 2.3i along a, 0.77 + 3.0i along b and −0.39 + 4.0i along c."]}, "run_times": {"this_property": ["r²SCAN single point with independent-particle optics (4 atoms, 560 k-points, 140-point k-mesh for the optics, 72 bands, k·p interpolation between the k-points): 42 s on 4 vCPUs (Intel Xeon)."]}}